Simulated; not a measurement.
{"formula": "ZnScF5", "space_group": "C2/c", "property": "Seebeck coefficient against doping and temperature", "of": {"carriers": "holes"}, "method": {"name": "Boltzmann equation at a constant relaxation time, on r²SCAN's bands with spin–orbit coupling", "program": "The DFT code and BoltzTraP2 26.3.1", "known_error": "In our only tests with gaps over 1 eV in r²SCAN, on three oxides and TiCoSb, whose gaps reach 2.2 eV, it fell short of all 14 measured coefficients, typically by a third."}, "notes": ["BoltzTraP2 interpolated the bands from 116 k-points that symmetry leaves distinct, and misses further points near the edges by about 1 meV.", "Each mass is that of one parabolic band with as many holes and the same conductivity or Seebeck coefficient.", "The values without an axis are for grains of all orientations side by side. In so low a symmetry the axes are the conductivity's principal ones, which are found anew at each doping and temperature.", "While one sign of carrier conducts, the coefficient depends on how the relaxation time changes with energy, and not on its length. The second set of values has scattering in proportion to the density of states, which in doped crystals missed measurements by more, nearly always falling short, and sometimes had the wrong sign.", "Doping only moves the Fermi level in the static crystal's bands, which is crude at 10²¹ per cm³. Phonon drag and polarons are left out, and whether the crystal can be so doped or so heated isn't calculated.", "The remaining notes are on the crystal's structure and ground state.", "The gap of a halide in r²SCAN is typically 25 to 35% too narrow, by our tests."], "caution": "Some of these results are doubtful; see the notes after them.", "structure": {"cell": {"a": 8.631, "b": 6.318, "c": 7.727, "beta": 117.02}, "sites": [["Zn", "4e", 0, 0.5181, 0.25], ["Sc", "4a", 0, 0, 0], ["F", "4e", 0, 0.8875, 0.25], ["F", "8f", 0.0319, 0.3033, 0.4527], ["F", "8f", 0.2448, 0.445, 0.8562]], "relaxed_in": "r²SCAN", "starting_structure": "a calculated one from the Alexandria database"}, "values": {"net_doping_per_cm3": [1e+18, 1e+19, 1e+20, 1e+21], "seebeck_coefficient_microvolt_per_K": {"300 K": [658, 460, 269, 116], "600 K": [758, 560, 362, 173], "900 K": [800, 602, 404, 207]}, "seebeck_coefficient_with_scattering_by_density_of_states_microvolt_per_K": {"300 K": [576, 379, 188, 28], "600 K": [681, 482, 285, 98], "900 K": [740, 542, 344, 150]}, "seebeck_coefficient_by_axis_microvolt_per_K": {"best conducting": {"300 K": [660, 463, 272, 118], "600 K": [759, 561, 364, 174], "900 K": [801, 602, 404, 208]}, "second": {"300 K": [649, 451, 260, 111], "600 K": [753, 554, 357, 169], "900 K": [796, 598, 400, 203]}, "third": {"300 K": [659, 461, 270, 116], "600 K": [760, 562, 365, 175], "900 K": [804, 605, 407, 211]}}, "conductivity_over_relaxation_time_1e18_per_ohm_m_s": {"300 K": [0.01, 0.1, 1.0, 8.3], "600 K": [0.0062, 0.062, 0.61, 5.1], "900 K": [0.004, 0.039, 0.39, 3.5]}, "conductivity_over_relaxation_time_by_axis_1e18_per_ohm_m_s": {"best conducting": {"300 K": [0.021, 0.21, 2.1, 17], "600 K": [0.013, 0.13, 1.2, 11], "900 K": [0.0082, 0.081, 0.8, 7.2]}, "second": {"300 K": [0.0071, 0.07, 0.68, 5.2], "600 K": [0.0039, 0.039, 0.39, 3.2], "900 K": [0.0025, 0.025, 0.24, 2.1]}, "third": {"300 K": [0.0032, 0.032, 0.31, 2.5], "600 K": [0.0019, 0.019, 0.19, 1.6], "900 K": [0.0012, 0.012, 0.12, 1.1]}}, "fermi_level_below_the_valence_band_top_eV": {"300 K": [-0.13, -0.07, -0.01, 0.08], "600 K": [-0.34, -0.22, -0.1, 0.03], "900 K": [-0.58, -0.4, -0.22, -0.03]}, "conductivity_mass_in_electron_masses": {"300 K": [2.7, 2.7, 2.8, 3.4], "600 K": [4.6, 4.6, 4.7, 5.5], "900 K": [7.1, 7.1, 7.2, 8.1]}, "seebeck_mass_in_electron_masses": {"300 K": [3.6, 3.6, 3.7, 4.3], "600 K": [3.9, 3.9, 3.9, 3.8], "900 K": [3.6, 3.6, 3.6, 3.4]}, "highest_power_factor_over_relaxation_time_1e10_W_per_m_K2_s": {"300 K": 11, "600 K": 15, "900 K": 15}, "doping_at_that_power_factor_per_cm3": {"300 K": 7e+20, "600 K": 9e+20, "900 K": 1e+21}, "seebeck_coefficient_at_that_power_factor_microvolt_per_K": {"300 K": 136, "600 K": 185, "900 K": 207}, "gap_of_these_bands_eV": 6.18}, "ground_state": {"method": "r²SCAN", "program": "dft", "energy_above_hull_meV_per_atom": 63, "magnetic_order": "none"}, "notes_on_the_results": {"notes": ["The bands have a gap of 6.18 eV, against a gap of 6.19 eV without spin–orbit coupling.", "Within 0.3 eV of their top, the valence bands have maxima at Γ (one valley), at the zone-boundary point k = (1, 0, 0) (one valley, 0.08 eV lower), at the zone-boundary point k = (0.5, 0.5, 0) (2 valleys, 0.11 eV lower) and at the zone-boundary point k = (0, 0, 0.5) (one valley, 0.25 eV lower). Here k is in the reciprocal axes of the conventional cell. Valleys with a barrier of under 15 meV between them count as one.", "The highest power factor is sought among the dopings of 10¹⁷ to 10²¹ per cm³ that give the coefficient the carriers' own sign, and leave the Fermi level within 0.5 eV of the gap. At 900 K it is still rising at one of those limits.", "The remaining notes are on the crystal's structure and ground state.", "The crystal's relaxation moved far from the starting structure."]}, "run_times": {"this_property": ["r²SCAN+SOC single point with band energies, 2 runs (14 atoms, 60 k-points): 25 s (bands at 72 k-points) and 25 s (bands at 68 k-points) on 16 vCPUs (Intel Xeon).", "BoltzTraP2, band interpolation and Boltzmann transport (14 atoms, 19 bands, 116 irreducible k-points): 5 s on 4 vCPUs (AMD EPYC).", "BoltzTraP2, band interpolation and search for valleys (14 atoms, 19 bands, 116 irreducible k-points): 2 s on 4 vCPUs (AMD EPYC).", "Together these used 14 vCPU-minutes."]}}